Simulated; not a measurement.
{"formula": "Tl2SrVCl6", "space_group": "R-3", "property": "effective masses", "method": {"name": "r²SCAN+U+rVV10 without spin–orbit coupling or phonons, as the bare bands' conductivity masses, averaged over each edge's carriers at 300 K", "program": "The DFT code and BoltzTraP2 26.3.1"}, "notes": ["A carrier's mass is the harmonic mean over directions.", "The distance to the next band is the least at one k-point, among the states within 0.1 eV of the edge.", "The masses are averaged over magnetic domains.", "Spin–orbit coupling on its heavy atoms can change the masses markedly.", "The moments are held in their order, which a real crystal may have lost at 300 K. Another order, even of nearly the same energy, can halve or double a heavy mass.", "These masses can depend strongly on the U, and with the same U two codes differed by a quarter in one of our tests. Real carriers in such a crystal may hop as small polarons, which are left out.", "The remaining notes are on the crystal's structure and ground state.", "In our tests on five chlorides and bromides, the gap in r²SCAN with a U was up to 1.5 eV too narrow.", "With spin–orbit coupling a gap in r²SCAN+U+rVV10 is usually too narrow, so it needn't be nearer the real one than the gap without.", "r²SCAN+U+rVV10 can choose the wrong magnetic order, or give one to a crystal that really has none."], "caution": "Some of these results are doubtful; see the notes after them.", "values": {"electron_mass_mₑ": 0.77, "electron_masses_by_direction_mₑ": {"in the ab plane": 0.89, "along c": 0.61}, "electron_density_of_states_mass_mₑ": 1.2, "effective_density_of_conduction_states_at_300_K_per_cm3": 3.1e+19, "distance_to_the_next_conduction_band_of_its_spin_eV": 0.03, "hole_mass_mₑ": 17, "hole_masses_by_direction_mₑ": {"in the ab plane": 19, "along c": 13}, "hole_density_of_states_mass_mₑ": 12, "effective_density_of_valence_states_at_300_K_per_cm3": 1.1e+21, "distance_to_the_next_valence_band_of_its_spin_eV": 0.0}, "structure": {"cell": {"a": 7.509, "c": 17.165}, "sites": [["Tl", "6c", 0, 0, 0.2643], ["Sr", "3a", 0, 0, 0], ["V", "3b", 0, 0, 0.5], ["Cl", "18f", 0.0317, 0.4386, 0.2492]], "relaxed_in": "r²SCAN+U+rVV10 (U = 1 eV on V)", "starting_structure": "a calculated one from the Alexandria database"}, "ground_state": {"method": "r²SCAN+U+rVV10", "program": "dft", "energy_above_hull_meV_per_atom": 46, "magnetic_order": "antiferromagnetic"}, "notes_on_the_results": {"notes": ["The magnetic cell is twice as large as the crystal's primitive cell. That folds the bands, so the next band can be the same one, brought from another wavevector.", "The remaining notes are on the crystal's structure and ground state.", "The spins lie 7.2 Å or more apart and hardly couple, so they would be paramagnetic at all but the lowest temperatures."], "on_the_method": {"known_error": "We have no test on magnets or on bands as narrow as its holes', whose masses depend strongly on the functional and the U, and whose real carriers often hop as small polarons."}}, "run_times": {"this_property": ["r²SCAN+U+rVV10 single point with band energies, 5 runs (20 atoms, 108 k-points, spin-polarised): from 48 s (bands at 50 k-points) to 3.0 min (bands at 320 k-points) on 16 vCPUs (Intel Xeon), summing to 11 min.", "BoltzTraP2, band interpolation and Boltzmann transport (20 atoms, 14 bands, 562 irreducible k-points): 8 s on 4 vCPUs (AMD EPYC).", "Together these used 3.0 vCPU-hours."]}}